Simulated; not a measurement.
{"formula": "Na4Ni5O10", "space_group": "P-1", "property": "altermagnetism and spin splitting", "method": {"name": "r²SCAN+U (U = 2.4 eV on Ni)", "program": "dft", "known_error": "Its classing of a given order agreed with a second analysis for all 137 antiferromagnets in our tests, so it is as sure as the calculated order and structure."}, "notes": ["These values belong to the calculated collinear order, which may well not be the real one, and another order would have others.", "The remaining notes are on the crystal's structure and ground state.", "In our tests on oxides of divalent Mn or Ni, the gap in r²SCAN with a U was mostly too narrow, by up to 1.8 eV.", "r²SCAN+U can choose the wrong magnetic order, or give one to a crystal that really has none."], "caution": "The crystal's structure or ground state is in some doubt; see the notes after the results.", "values": {"is_altermagnet": false, "largest_spin_moment_within_a_sphere_μB": 1.66}, "structure": {"cell": {"a": 5.12, "b": 6.266, "c": 6.847, "alpha": 110.05, "beta": 96.36, "gamma": 106.21}, "sites": [["Na", "2i", 0.1857, 0.8786, 0.3741], ["Na", "2i", 0.3993, 0.306, 0.8103], ["Ni", "1a", 0, 0, 0], ["Ni", "2i", 0.2037, 0.4027, 0.4026], ["Ni", "2i", 0.3983, 0.8006, 0.7958], ["O", "2i", 0.1021, 0.9051, 0.711], ["O", "2i", 0.1301, 0.4897, 0.6755], ["O", "2i", 0.316, 0.3185, 0.1408], ["O", "2i", 0.3321, 0.8856, 0.0737], ["O", "2i", 0.479, 0.7234, 0.5231]], "relaxed_in": "r²SCAN+U (U = 2.4 eV on Ni)", "starting_structure": "a calculated one from the Materials Project"}, "ground_state": {"method": "r²SCAN+U", "program": "dft", "energy_above_hull_meV_per_atom": 0, "magnetic_order": "antiferromagnetic", "kind_of_order_is_decided_in_this_method": false}, "notes_on_the_results": {"notes": ["In the calculated order, spins are parallel out to 2.86 Å, and opposed in all of the Ni2–Ni2 pairs at 2.90 Å and in all at 2.92 Å. An element's sites are numbered as they come in the structure. The real crystal's pattern can be another.", "It isn't an altermagnet, since a translation takes one spin's atoms to the other's, which makes the two spins' bands the same at every k-point. None of the orders that were searched is one.", "The remaining notes are on the crystal's structure and ground state.", "The magnetic order is undecided, since the lowest states are too close to rank with confidence.", "The gap depends on the order: in r²SCAN+U and on the same k-points, another state, with a net moment of 2.0 μB per formula unit, has a gap that is 0.07 eV wider."]}}